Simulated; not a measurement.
{"formula": "CaYPt2In4", "space_group": "Amm2", "property": "orbital make-up of the electronic states", "method": {"name": "r²SCAN, with Löwdin's projections of the states", "program": "our DFT code", "known_error": "In our tests on 61 crystals, our DFT code and VASP agreed within 0.05 eV on a centre and 1 point on a share nine times in ten, but another choice of orbitals often changes a share by 10 to 60% of itself, and typically moves a centre by 0.1 eV, or by 0.3 for an early metal's d and 0.7 for a metal's p."}, "notes": ["Our DFT code projects the states on free atoms' orbitals, made orthogonal by Löwdin's method, and our own script averages over energy, so counts and shares are approximate.", "A shell's centre is the mean energy of the middle 80% of its filled states, over all its element's atoms, and its marks are the means around their 10% and 90% points. Its count includes its share of the bonds, so a formally empty shell has one too.", "Energies are from the Fermi level, and states are counted down to −12 eV, or −17 for Y 4d, In 5s and In 5p. A shell may have gaps between its marks, so its centre is a mean and needn't be a level. Weight in a distant band can pull a mark far out, and the centre too.", "Densities of states are of both spins, and are converged to about 5%, except beside narrow peaks and in dips. Those at the Fermi level are averaged over about 0.1 eV, so beside a steep edge they take in its tail.", "The rest of the states lies in shells that aren't named, such as most elements' outer s, or in no orbital, as between the atoms. Most metals' empty p shells aren't projected on, so their neighbours' counts and shares take in part of that weight.", "The empty d shell of Ca is projected on for the shares, and not for the counts.", "The d shells of Ca and Y are wide enough to take in part of the neighbours' states, so their weight in the filled states and at the Fermi level can be too high.", "These states are calculated without spin–orbit coupling, which would split In 5p and Pt 5d."], "values": {"filled_shells": {"Y 4d": {"electrons_per_atom": 2.0, "centre_eV": -2.52, "lower_mark_eV": -6.3, "upper_mark_eV": -0.3}, "Pt 5d": {"electrons_per_atom": 9.1, "centre_eV": -3.43, "lower_mark_eV": -4.6, "upper_mark_eV": -2.1}, "In 5s": {"electrons_per_atom": 1.1, "centre_eV": -5.99, "lower_mark_eV": -8.5, "upper_mark_eV": -1.7}, "In 5p": {"electrons_per_atom": 2.3, "centre_eV": -3.0, "lower_mark_eV": -6.8, "upper_mark_eV": -0.5}}, "states_at_the_fermi_level_per_eV_per_atom": 0.43, "mean_states_per_eV_per_atom_in_ranges_from_the_fermi_level": {"−1.5 to 0 eV": 0.47, "−0.3 to 0 eV": 0.45, "0 to 0.3 eV": 0.41, "0 to 1.5 eV": 0.33}, "shares_at_the_fermi_level_percent": {"In 5p": 44, "Y 4d": 21, "Pt 5d": 10, "Ca 3d": 9, "In 5s": 6, "the rest": 9}, "states_at_the_fermi_level_per_eV_per_atom_of_its_element": {"Ca 3d": 0.32, "Y 4d": 0.74, "Pt 5d": 0.17, "In 5s": 0.047, "In 5p": 0.38}}, "structure": {"cell": {"a": 7.688, "b": 4.421, "c": 10.507}, "sites": [["Ca", "2a", 0, 0, 0], ["Y", "2b", 0.5, 0, 0.1411], ["Pt", "2a", 0, 0, 0.2845], ["Pt", "2b", 0.5, 0, 0.8559], ["In", "4c", 0.1995, 0, 0.7117], ["In", "4c", 0.3003, 0, 0.4299]], "relaxed_in": "r²SCAN", "starting_structure": "a calculated one from the Open Quantum Materials Database"}, "ground_state": {"method": "r²SCAN", "program": "our DFT code", "energy_above_hull_meV_per_atom": 8, "magnetic_order": "none"}, "notes_on_the_results": {"notes": ["Within 1.5 eV of the Fermi level the density of states, per eV and atom and averaged over about 0.1 eV, is highest (0.53) at −1.15 eV. Within 1.5 eV of the Fermi level it is lowest (0.19) at +1.00 eV."]}, "run_times": {"this_property": ["Our DFT code, r²SCAN single point with density of states, 2 runs (8 atoms, 405 k-points, 2,304-point k-mesh for the density of states): 43 to 50 s each on 16 vCPUs (AMD EPYC).", "Of these, the runs added for the analysis of the shells (methods run: r²SCAN) used 13 vCPU-minutes.", "Of these, the runs added for the analysis of the Fermi level (methods run: r²SCAN) used 11 vCPU-minutes.", "A calculation may also rest on runs that weren't added for it."]}}